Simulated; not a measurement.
{"formula": "Ag3CrO4Cl", "space_group": "P4/nmm", "property": "effective masses", "method": {"name": "r²SCAN without spin–orbit coupling or phonons, as the bare bands' conductivity masses, averaged over each edge's carriers at 300 K", "program": "The DFT code and BoltzTraP2 26.3.1"}, "notes": ["A carrier's mass is the harmonic mean over directions.", "The distance to the next band is the least at one k-point, among the states within 0.1 eV of the edge.", "The remaining notes are on the crystal's structure and ground state.", "The gap in r²SCAN is typically 20 to 30% too narrow, by our tests."], "caution": "Some of these results are doubtful; see the notes after them.", "values": {"electron_mass_mₑ": 2.3, "electron_masses_by_direction_mₑ": {"in the ab plane": 2.3, "along c": 2.2}, "electron_density_of_states_mass_mₑ": 2.3, "effective_density_of_conduction_states_at_300_K_per_cm3": 8.9e+19, "conduction_bottom_at": "Γ", "distance_to_the_next_conduction_band_eV": 0.05, "hole_mass_mₑ": 1.5, "hole_masses_by_direction_mₑ": {"in the ab plane": 11, "along c": 0.54}, "hole_density_of_states_mass_mₑ": 4.5, "effective_density_of_valence_states_at_300_K_per_cm3": 2.4e+20, "valence_top_at": "Z", "distance_to_the_next_valence_band_eV": 0.0}, "structure": {"origin_choice": 2, "cell": {"a": 7.356, "c": 5.266}, "sites": [["Ag", "2c", 0.25, 0.25, 0.383], ["Ag", "4d", 0, 0, 0], ["Cr", "2b", 0.75, 0.25, 0.5], ["Cl", "2c", 0.25, 0.25, 0.8615], ["O", "8i", 0.25, 0.5691, 0.3123]], "relaxed_in": "r²SCAN", "starting_structure": "a measured one from the Crystallography Open Database"}, "ground_state": {"method": "r²SCAN", "program": "dft", "energy_above_hull_meV_per_atom": 4, "magnetic_order": "none"}, "notes_on_the_results": {"notes": ["The gap of these bands, 1.33 eV, is well under HSE06's with spin–orbit coupling, 2.26, so their edges may be other states than the real ones, or have other shapes."], "on_the_method": {"known_error": "These bands' gap is far from HSE06's, which our tests don't cover, and a light band's mass can then be off by a factor of two or more."}}, "run_times": {"this_property": ["r²SCAN single point with band energies (18 atoms, 45 k-points, bands at 30 k-points): 17 s on 4 vCPUs (AMD EPYC).", "r²SCAN single point with band energies, 4 runs (18 atoms, 45 k-points): from 14 s (bands at 161 k-points) to 20 s (bands at 320 k-points) on 16 vCPUs (AMD EPYC), summing to 72 s.", "BoltzTraP2, band interpolation and Boltzmann transport (18 atoms, 10 bands, 396 irreducible k-points): 6 s on 4 vCPUs (AMD EPYC).", "Together these used 21 vCPU-minutes."]}}